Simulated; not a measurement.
{"subject": "Segregation of Re to the coincidence interface of Mo(001) with TiN(001)", "series": ["Guests at the coincidence interface of Mo(001) with TiN(001), in which the guest changes", "Re at the interfaces of Mo (bcc), in which the other material or the faces that meet changes"], "method": "Plane-wave PAW r²SCAN, at a cutoff of 510 eV, with no spin–orbit coupling, zero-point energy or entropy. The periodic cell has 146 sites and one guest for every 0.79 nm² of the interface, 8.9 Å from its images. Its size is fixed, and its second interface, whose atoms are held, is 15.0 Å away across the Mo. The learned potential PET-MAD proposed forms at the interface from 28 starts. r²SCAN relaxed 7 of those forms, mostly the likeliest to be lowest. The perfect crystal, in a cell of 128 sites, was searched likewise. The starts had the guest both on sites and in holes, and an atom that it replaces goes to the perfect crystal. The interface has more symmetry than the whole cell, so some of the forms that were relaxed may be near copies. Only the lowest of any that match is listed. A guest beside a vacancy wasn't tried, and a large one may lie lower there. Nor was it tried on the sites of the TiN or inside that, where it may lie lower. Relaxations ran to 0.015 eV/Å, looser than the program's default, on 5 k-points with a Gaussian smearing of 0.25 eV. Each energy is a single point on 33 k-points, at a smearing of 0.15 eV, with a search for lower electronic states, extrapolated to no smearing. In those the program solves a few k-points and interpolates to the rest, which isn't its default, and the search's trials take a coarser mesh. The other cells' meshes are about as dense. The other methods are such single points on r²SCAN's lowest structures, scaled to their own volume of Mo: PBEsol (480 eV, lengths × 0.9932) and RPBE (480 eV, lengths × 1.008). Neighbours are an element's atoms up to 1.25 times as far as its nearest. A segregation energy is a form's energy less that of the guest's lowest form in the perfect crystal, so a negative one means that the interface binds it. Whether the guest would dissolve or precipitate isn't tested.", "known_errors": "In our tests on 6 cases at interfaces, twice the area moved the lowest segregation energy by 0.04 eV on average (8% of the mean size, and at most 0.11 eV), and the change in the work of separation by 0.07 eV on average (8% of the mean size, and at most 0.18 eV). Harder searches on other potentials found a form over 0.05 eV lower, in the bulk or at the interface, in none of 20 random cases, and on the faces in 4 of 20. None of those tests had a compound wire or SiO2. ", "lab_check": "Too few measurements could be compared to pass or fail our segregation energies at interfaces. Against the only one, a loosely measured enthalpy at Al's interface with Al₂O₃, r²SCAN bound the guest too weakly, by 57% of the measured size.", "clean_interface": {"method": "r²SCAN", "surface_cells_of_wire_and_partner": [8, 9], "angle_between_their_shortest_lattice_vectors_deg": 45.0, "wire_strain_percent": 0, "partner_principal_strains_percent": [-0.7, -0.7], "wire_thickness_A": 15.0, "partner_thickness_A": 8.7, "wire_atoms_in_a_full_layer": 8, "wire_atoms_added_at_the_interface": 2, "wires_outer_layers": [{"atoms": 10, "spacing_from_the_partners_first_layer_A": 2.23}], "pairs_across_the_interface": {"Mo-N": {"shortest_A": 2.03, "within_2.7_A": {"pairs_per_nm2": 11.3, "mean_A": 2.19}}, "Mo-Ti": {"shortest_A": 2.56, "within_3.77_A": {"pairs_per_nm2": 46.6, "mean_A": 3.04}}}, "work_of_separation_J_m2": 2.38, "parted_face": "The faces keep the interface's own arrangement or number of atoms, so they aren't both perfect.", "work_of_adhesion_against_a_perfect_face_J_m2": 2.26, "work_of_parting_one_layer_within_the_wire_J_m2": 4.89, "found_by": "learned potentials' searches over translations and the number of the wire's atoms, with the lowest forms relaxed in r²SCAN. The orientation and termination were chosen, and the interface was kept sharp."}, "in_the_perfect_crystal": [{"form": "in place of Mo", "r²SCAN": {"site_without_the_guest": {"neighbours": "14 Mo at a mean 2.91 Å", "Voronoi_volume_A3": 15.6}, "guest_to_neighbours_A": {"Mo": [2.72, 2.72, 2.72, 2.73, 2.73, 2.73, 2.73, 2.73, 3.14, 3.14, 3.14, 3.14, 3.14, 3.14]}, "guest_Voronoi_volume_A3": 15.6, "largest_move_of_the_host_A": 0.01, "guest_Bader_charge_e": -0.83}}], "at_the_interface": [{"form": "in place of Mo, 1.8 Å from the plane", "r²SCAN": {"site_without_the_guest": {"neighbours": "1 Ti at a mean 2.56 Å, 9 Mo at a mean 2.73 Å and 4 N at a mean 3.54 Å", "Voronoi_volume_A3": 15.3}, "guest_to_neighbours_A": {"Ti": [2.48], "Mo": [2.61, 2.61, 2.61, 2.61, 2.74, 2.82, 2.82, 2.82, 2.83]}, "guest_Voronoi_volume_A3": 14.9, "largest_move_of_the_host_A": 0.07, "guest_Bader_charge_e": -0.98, "segregation_energy_eV": -0.74}}, {"form": "in place of Mo, 3.1 Å from the plane", "r²SCAN": {"site_without_the_guest": {"neighbours": "11 Mo at a mean 2.83 Å", "Voronoi_volume_A3": 15.9}, "guest_to_neighbours_A": {"Mo": [2.52, 2.57, 2.67, 2.67, 2.72, 2.81, 2.88, 2.88, 3.04, 3.15, 3.15]}, "guest_Voronoi_volume_A3": 15.7, "largest_move_of_the_host_A": 0.04, "guest_Bader_charge_e": -0.76, "segregation_energy_eV": -0.35}}, {"form": "in place of Mo, 3.1 Å from the plane", "r²SCAN": {"site_without_the_guest": {"neighbours": "9 Mo at a mean 2.77 Å", "Voronoi_volume_A3": 15.9}, "guest_to_neighbours_A": {"Mo": [2.52, 2.57, 2.67, 2.67, 2.73, 2.81, 2.88, 2.88, 3.05]}, "guest_Voronoi_volume_A3": 15.7, "largest_move_of_the_host_A": 0.04, "guest_Bader_charge_e": -0.76, "segregation_energy_eV": -0.35}}, {"form": "in place of Mo, 0.8 Å from the plane (the tightest site)", "r²SCAN": {"site_without_the_guest": {"neighbours": "1 N at a mean 2.03 Å and 4 Mo at a mean 2.58 Å", "Voronoi_volume_A3": 15.1}, "guest_to_neighbours_A": {"N": [2.0], "Mo": [2.51, 2.57, 2.6, 2.61]}, "guest_Voronoi_volume_A3": 14.9, "largest_move_of_the_host_A": 0.04, "guest_Bader_charge_e": -0.55, "segregation_energy_eV": -0.15}}, {"form": "in place of Mo, 1.3 Å from the plane (the roomiest site)", "r²SCAN": {"site_without_the_guest": {"neighbours": "1 N at a mean 2.35 Å, 9 Mo at a mean 3.00 Å and 4 Ti at a mean 3.19 Å", "Voronoi_volume_A3": 17.7}, "guest_to_neighbours_A": {"N": [2.3], "Mo": [2.7, 2.71, 2.71, 2.72, 3.18, 3.18, 3.19, 3.2], "Ti": [3.16, 3.17, 3.17, 3.17]}, "guest_Voronoi_volume_A3": 17.4, "largest_move_of_the_host_A": 0.04, "guest_Bader_charge_e": -0.31, "segregation_energy_eV": 0.51}}], "lowest_form": {"segregation_energy_eV": {"r²SCAN": -0.74, "PBEsol": -0.64, "RPBE": -0.66}, "agreement": "The methods agree on the sign. In r²SCAN, PBEsol and RPBE the interface binds the guest. They span 0.10 eV, or 14% of the largest."}, "structure": {"about": "The lowest form at the interface, relaxed in r²SCAN, in Å, from the guest outwards. The interface is normal to z.", "cell": [[6.301, 6.301, 0.0], [-6.301, 6.301, 0.0], [-0.391, -0.391, 23.641]], "atoms": "Re 0.00 0.00 0.00; Ti 0.00 0.00 2.48; Mo 1.66 1.66 -1.14; Mo -1.67 1.66 -1.14; Mo 1.66 -1.67 -1.14; Mo -1.67 -1.66 -1.14; Mo -0.01 -0.01 -2.74; Mo 2.75 0.00 0.62; Mo 0.00 2.75 0.62; Mo 0.00 -2.75 0.63; Mo -2.76 0.00 0.62; N -2.11 0.00 2.82; N 0.00 -2.11 2.82; N 2.10 0.00 2.83; N -0.01 2.10 2.83; Mo 3.11 0.00 -2.73; Mo 0.00 3.11 -2.72; Mo 0.00 -3.12 -2.72; Mo -3.12 0.00 -2.73; Ti -2.05 -2.05 2.99; Ti 2.04 2.04 3.01; Ti -2.05 2.04 3.01; Ti 2.04 -2.05 3.01; Mo 2.23 -4.07 0.99; Mo 4.07 -2.23 0.99; Mo -2.24 -4.08 0.98; Mo -4.08 -2.23 0.99; Mo 1.57 1.57 -4.31; Mo 1.57 -1.58 -4.31; Mo -1.58 1.58 -4.31; Mo -1.58 -1.58 -4.31; N 0.00 0.00 5.04; Ti 4.25 0.00 2.97; Ti -0.01 4.25 2.97; Ti 0.00 -4.26 2.97; Ti -4.26 0.00 2.97; Mo 4.84 -1.46 -1.26; Mo 1.45 4.84 -1.27; Mo 4.85 1.45 -1.27; Mo 1.45 -4.85 -1.27; Mo 3.15 3.15 -2.73; Mo -3.16 3.14 -2.74; Ti 0.00 -2.07 5.04; Ti -2.07 0.00 5.04; Ti 2.07 0.00 5.06; Ti 0.00 2.07 5.06; N -2.11 -4.20 3.01; N -4.20 -2.10 3.01; N 2.10 -4.20 3.02; N 4.20 -2.10 3.02; N -2.11 -2.11 5.03; Mo -0.01 0.00 -5.87; N 2.10 2.10 5.06; N 2.10 -2.10 5.07; N -2.11 2.10 5.07; Mo -6.31 -0.01 0.54; N -0.01 -4.19 5.07; N -4.19 0.00 5.07; N 4.18 0.00 5.08; N 0.00 4.19 5.08; Mo 4.71 -1.59 -4.32; Mo 4.71 1.58 -4.34; Mo 1.58 4.71 -4.34; Mo 1.58 -4.72 -4.34; Mo 3.14 0.00 -5.87; Mo -0.01 3.14 -5.87; Mo -3.15 0.00 -5.88; Mo -0.01 -3.15 -5.88; Ti -2.10 -4.21 5.04; Ti -4.21 -2.10 5.04; Mo 6.30 0.00 -2.82; Ti 4.20 -2.10 5.06; Ti 2.09 -4.21 5.06; N -0.01 -6.31 2.88; Ti -0.02 -0.01 7.20; Mo 3.15 3.15 -5.88; Mo 3.14 -3.16 -5.88; N 0.00 -2.10 7.18; N -2.10 0.01 7.18; N 2.10 0.00 7.18; N 0.00 2.10 7.18; Ti 2.11 2.12 7.17; Ti -2.11 -2.11 7.18; Ti 2.12 -2.10 7.19; Ti -2.10 2.12 7.19; Mo 1.57 1.57 -7.47; Mo 1.56 -1.58 -7.48; Mo -1.58 1.56 -7.48; Mo -1.58 -1.58 -7.50; Ti 0.00 -6.30 5.11; Ti -0.02 -4.18 7.19; Ti -4.19 -0.02 7.19; Ti 4.19 -0.02 7.24; Ti -0.02 4.20 7.24; N 2.10 -4.20 7.18; N -2.11 -4.22 7.20; N -4.22 -2.10 7.20; N 4.20 -2.10 7.22; Mo 6.30 0.00 -5.89; Mo 4.72 -1.58 -7.43; Mo 4.72 1.58 -7.48; Mo 1.58 4.72 -7.48; Mo 1.57 -4.73 -7.49; Mo -0.01 -0.01 -9.04; N -0.02 -0.02 9.35; Ti 2.04 0.05 9.25; Ti 0.04 2.04 9.25; Ti 0.01 -2.09 9.26; Ti -2.09 0.02 9.26; Mo 3.13 0.00 -9.01; Mo 0.00 3.13 -9.01; N -0.01 -6.30 7.18; Mo -3.14 -0.01 -9.03; Mo -0.01 -3.14 -9.04; N -2.09 -2.09 9.14; N 2.12 2.13 9.33; N 2.12 -2.13 9.35; N -2.13 2.12 9.35; Mo 3.13 -3.17 -9.03; Mo 3.15 3.15 -9.03; N -0.02 -4.17 9.35; N -4.17 -0.01 9.35; N 4.18 -0.03 9.46; N -0.03 4.19 9.46; Ti 2.06 -4.24 9.25; Ti 4.21 -2.09 9.35; Ti -2.10 -4.25 9.34; Ti -4.25 -2.09 9.34; Mo 1.56 1.56 -10.65; Mo 1.55 -1.58 -10.66; Mo -1.58 1.55 -10.66; Mo -1.58 -1.58 -10.70; Mo 6.31 0.01 -9.02; Ti 0.07 -6.23 9.22; Mo -0.34 -0.34 11.50; Mo 4.71 -1.59 -10.47; Mo 4.72 1.60 -10.62; Mo 1.59 4.72 -10.62; Mo 1.57 -4.73 -10.66; Mo 2.98 -0.50 11.55; Mo -0.50 2.98 11.55; Mo -0.35 -3.65 11.49; Mo -3.65 -0.35 11.49; Mo 2.65 2.65 11.49; Mo 2.91 -3.38 11.50; Mo 5.72 -0.58 11.58"}, "run_times": ["relaxations with the learned potential PET-MAD, which propose the guest's sites, 2 runs (128 to 146 atoms): 66 to 173 s each on 16 vCPUs (AMD EPYC).", "r²SCAN relaxation, 13 runs (128 to 146 atoms): 151 to 1,333 s each on 8 vCPUs (AMD EPYC, Intel Xeon).", "r²SCAN single point, with a search for lower electronic states, in the DFT code, 10 runs (128 to 146 atoms): 35 to 62 s each on one H200.", "PBEsol stresses of the perfect crystal, for its lattice, in the DFT code (1 atoms): 5 s on 16 vCPUs (AMD EPYC).", "PBEsol single point, with a search for lower electronic states, in the DFT code, 2 runs (128 to 146 atoms): 27 to 33 s each on one H200.", "PBEsol single point, with a search for lower electronic states, in the DFT code (128 atoms): 269 s on 16 vCPUs (AMD EPYC).", "RPBE stresses of the perfect crystal, for its lattice, in the DFT code (1 atoms): 4 s on 16 vCPUs (AMD EPYC).", "RPBE single point, with a search for lower electronic states, in the DFT code, 3 runs (128 to 146 atoms): 18 to 26 s each on one H200.", "RPBE single point, with a search for lower electronic states, in the DFT code (128 atoms): 164 s on 16 vCPUs (AMD EPYC).", "PBEsol single point, with a search for lower electronic states, in the DFT code (146 atoms): 28 s on one H100."]}